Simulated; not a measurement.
{"formula": "HfTiNb6", "space_group": "Cmmm", "property": "plasma frequency and Fermi velocity", "method": {"name": "r²SCAN", "program": "The DFT code and BoltzTraP2 26.3.1", "known_error": "In our tests on 28 metals, its plasma frequencies missed the measured ones by 13% in the median and were mostly too high, most of all in the magnets Fe and FeSn, at 1.7 and 2.6 times the measured."}, "notes": ["BoltzTraP2 interpolated the bands from 12405 irreducible k-points. The sums over the Fermi surface are at 300 K, without spin–orbit coupling. The plasma frequency is Drude's, unscreened. All electrons are taken to have one mean free path λ, which isn't calculated. Correlations that make electrons heavier are left out.", "These are the figures of the magnetic order that is given, and can change much with that order."], "caution": "The crystal's structure or ground state is in some doubt; see the notes after the results.", "values": {"plasma_frequency_eV": 6.26, "rms_fermi_velocity_1e5_m_per_s": 4.28, "resistivity_times_mean_free_path_1e-16_ohm_m2": 5.86, "lowest_plasma_frequency_eV": 5.6, "highest_plasma_frequency_eV": 7.16, "resistivity_times_mean_free_path_along_best_axis_1e-16_ohm_m2": 4.41, "resistivity_times_mean_free_path_along_worst_axis_1e-16_ohm_m2": 7.41, "spin_polarisation_of_current_percent": 3}, "structure": {"cell": {"a": 6.631, "b": 9.457, "c": 4.669}, "sites": [["Hf", "2a", 0, 0, 0], ["Ti", "2b", 0.5, 0, 0], ["Nb", "4e", 0.25, 0.25, 0], ["Nb", "4h", 0.2619, 0, 0.5], ["Nb", "4j", 0, 0.2495, 0.5]], "relaxed_in": "r²SCAN", "starting_structure": "a calculated one from the Alexandria database"}, "ground_state": {"method": "r²SCAN", "program": "dft", "energy_above_hull_meV_per_atom": 71, "magnetic_order": "ferromagnetic", "kind_of_order_is_decided_in_this_method": false}, "notes_on_the_results": {"notes": ["The plasma frequency is 7.16 eV along a, 5.92 along b and 5.60 along c, with a root mean square of 6.26.", "The resistivity times λ is 4.41 × 10⁻¹⁶ Ω m² along a, 6.65 along b and 7.41 along c, with a harmonic mean of 5.86.", "The mean plasma frequency is 4.50 eV for the majority spin and 4.35 eV for the minority spin, which add in squares. In these sums the two spins have 0.83 and 0.67 states per eV and atom, with root-mean-square velocities of 4.13 and 4.47 × 10⁵ m/s. With one relaxation time, the current's spin polarisation is 3%, in favour of the majority spin.", "The remaining notes are on the crystal's structure and ground state.", "The magnetic order is undecided, since the lowest states are too close to rank with confidence. DFT often gives a metal weak moments that the real one lacks, so this one's may not be real."]}, "run_times": {"this_property": ["r²SCAN single point with band energies, 33 runs (8 atoms, 672 k-points, spin-polarised): from 18 s (bands at 96 k-points) to 42 s (bands at 775 k-points) on 16 vCPUs (AMD EPYC), summing to 19 min.", "BoltzTraP2, band interpolation and Boltzmann transport, 4 runs (8 atoms): from 10 s (20 bands, 96 irreducible k-points) to 24 s (21 bands, 1,658 irreducible k-points) on 4 vCPUs (AMD EPYC), summing to 60 s.", "BoltzTraP2, band interpolation and Boltzmann transport, 2 runs (8 atoms, 21 bands): 79 s (4,421 irreducible k-points) and 9.2 min (12,405 irreducible k-points) on 32 vCPUs.", "Together these used 11 vCPU-hours."]}}